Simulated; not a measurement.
{"formula": "LaTaON2", "space_group": "Fmmm", "property": "vacancy", "of": {"defect": "O vacancy", "charge": 0}, "method": {"name": "r²SCAN supercell, relaxed in a fixed cell", "program": "dft", "known_error": "In 25 pure metals the vacancy's energy was 0.3 eV from the measured one on average and up to 1.1 eV off, and O's in twelve oxides 0.8 eV and up to 1.9; no alloy or metallic compound was checked, and of magnetic compounds only two oxides, whose O vacancies were 0.3 and 0.9 eV too high."}, "notes": ["Only the neutral defect was calculated, though in a crystal with a gap a charged one may cost less.", "The values leave out spin–orbit coupling."], "values": {"formation_energy_with_its_atom_put_in_its_element_eV": null, "element_as": null, "change_of_net_moment_muB": null}, "structure": {"cell": {"a": 7.911, "b": 8.031, "c": 8.268}, "sites": [["La", "8i", 0, 0, 0.2459], ["Ta", "8e", 0.25, 0.25, 0], ["O", "8h", 0, 0.3103, 0], ["N", "8f", 0.25, 0.25, 0.25], ["N", "8g", 0.1901, 0, 0]], "relaxed_in": "r²SCAN", "starting_structure": "a calculated one from the Materials Project"}, "ground_state": {"method": "r²SCAN", "program": "dft", "energy_above_hull_meV_per_atom": 50, "magnetic_order": "none"}, "notes_on_the_results": {"notes": ["Its energy isn't settled. The crystal itself has a lower form, into which the defect lets it relax. With the atom put back, the supercell of 80 atoms relaxes to 4 meV per atom under the crystal, or 0.28 eV in all. There Ta has moved furthest, by 0.10 Å, and to within 0.1 Å the space group is Fmm2. In a supercell of 80 atoms that repeats every 11.3 Å, the calculation gave 6.09 eV for the vacancy, against O₂ molecules. The vacancy is set against the supercell relaxed without it, which lies 0.28 eV under the undistorted crystal. A lone vacancy's energy in this crystal may be very different, so nothing here counts as a value. A learned potential (PET-OMat) finds the crystal itself ready to distort, as DFT does, so DFT started from the undistorted crystal. Other minima weren't looked for, and one may be lower.", "The remaining notes are on the crystal's structure and ground state.", "The crystal's relaxation began in space group C2/m with 10 atoms in the primitive cell, and ended within 0.03 Å of the higher symmetry of space group Fmmm.", "The crystal lies 50 meV per atom above another structure of this formula, one from OQMD in space group P1.", "At its size, the gap in r²SCAN is typically 20 to 40% too narrow, by our tests, and can be under half the real one."]}, "run_times": {"this_property": ["The learned potential PET-OMat, relaxations of a supercell with a vacancy (79 atoms, 1 defect position): 1.9 min on 16 vCPUs (AMD EPYC).", "r²SCAN relaxation in a fixed cell, 2 runs (8 k-points): 34 s (80 atoms, 7 steps) and 42 s (79 atoms, 8 steps) on 16 vCPUs (AMD EPYC).", "r²SCAN single point, 4 runs: from 32 s (79 atoms, 16 k-points) to 46 s (80 atoms, 16 k-points) on 16 vCPUs (AMD EPYC), summing to 2.5 min.", "r²SCAN single point, 2 runs (10 atoms): 7 s (64 k-points) and 9 s (128 k-points) on 4 vCPUs (AMD EPYC).", "Together these used 91 vCPU-minutes.", "Its runs, timed or not, include those on the perfect crystal, but not any shared ones behind its element's energy."]}}